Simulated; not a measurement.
{"formula": "La4AuSe2S", "space_group": "P2/m", "property": "Bader charges", "method": {"name": "r²SCAN+rVV10, with Bader's analysis of the density", "program": "our DFT code", "known_error": "In our tests on over 100 crystals, our DFT code's and VASP's mean charges of an element differed by 0.01 e in the median, and by about 0.3 e at most, in perchlorates, where our DFT code's match a calculation with all the electrons."}, "notes": ["Sites are numbered by element in the order of the structure's list, and are given only where an element's atoms differ by 0.05 e or more.", "A Bader charge is not an oxidation state: in a salt it's usually smaller, and in an alloy it also counts how the atoms share the space.", "Our own script averages the atoms' charges, and gives any maximum of the density on a bond between two like atoms of a non-metal or metalloid to those atoms.", "Electrons between the atoms, as in an electride, count as an atom's unless the density has a maximum there.", "The values leave out spin–orbit coupling."], "structure": {"cell": {"a": 7.467, "b": 4.234, "c": 7.504, "beta": 109.48}, "sites": [["La", "2m", 0.2604, 0, 0.756], ["La", "2n", 0.251, 0.5, 0.2447], ["Au", "1a", 0, 0, 0], ["Se", "1f", 0, 0.5, 0.5], ["Se", "1g", 0.5, 0, 0.5], ["S", "1e", 0.5, 0.5, 0]], "relaxed_in": "r²SCAN+rVV10", "starting_structure": "a calculated one from the Alexandria database"}, "values": {"mean_charges_e": {"La": 1.57, "Au": -1.82, "Se": -1.47, "S": -1.55}, "charges_of_unlike_sites_e": {"La1": 1.6, "La2": 1.55}, "mean_basin_volumes_Å3": {"La": 23.2, "Au": 36.2, "Se": 32.7, "S": 29.2}}, "ground_state": {"method": "r²SCAN+rVV10", "program": "our DFT code", "energy_above_hull_meV_per_atom": 46, "magnetic_order": "none"}, "run_times": {"this_property": ["Our DFT code, r²SCAN+rVV10 single point with Bader charges (8 atoms, 384 k-points): 18 s on 16 vCPUs (AMD EPYC)."]}}